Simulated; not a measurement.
{"film": "Ni", "face": "Ni(111)", "precursor": "Ni(CH2CHCH2)2", "co_reactants": ["N2H4"], "about": "A calculated cycle of thermal atomic layer deposition (ALD), in growth on one face of the film itself, so it says nothing of nucleation on another material. Its values are calculated, and use a measurement only where they say so. The precursor and the process may never have been tried, and volatility wasn't calculated. * marks an adsorbed species, (g) a gas and (s) a solid. Formulas show which atoms are joined, and no multiple bonds.", "caveat": "In rev-vdW-DF2's tests of this slab with Cl, CO and an adatom, a finer k-mesh than the energies' moved an energy of adsorption by up to 0.01 eV (0.8%), a wider cell (where the site was the same) by 0.007 eV (0.4%), and more held layers by 0.01 eV (0.6%), where the percentages are of those energies' mean size. r²SCAN+rVV10 makes the clean slab a stronger magnet than rev-vdW-DF2 does (0.81 μB an atom against 0.65), and can stand apart on it: counted from CH₄ and H₂, it puts a C atom 0.48 eV higher, against at most 0.13 on the pure metals without spin.", "series": ["Thermal ALD on Ni(111) with N2H4, in which the metal's precursor changes", "Thermal ALD on Ni(111) from Ni(CH2CHCH2)2, in which the co-reactant changes", "Thermal ALD from Ni(CH2CHCH2)2 and N2H4, in which the film or its face changes"], "conditions": "Ni(CH2CHCH2)2 at 10 Pa for 2 s, then N2H4 at 100 Pa for 10 s, each followed by 5 s in vacuum.", "method": {"slab": "The slab was cut from the crystal at rev-vdW-DF2's lattice (a = 3.497 Å), and is 6.1 Å thick, with its lowest 50% of atoms held. It's a magnet in rev-vdW-DF2, with up to 0.7 μB on an atom, and the learned potentials that proposed its structures take no spin.", "dft": "Plane-wave PAW DFT in our DFT code. Each adsorbed fragment and each step was calculated alone on a slab about 11 to 14 Å wide. Learned potentials proposed poses and paths, and rev-vdW-DF2 gave the structures and the adsorbates' harmonic vibrations. r²SCAN+rVV10, optB88-vdW and RPBE are single points on those. optB88-vdW is close kin to rev-vdW-DF2, so their agreement shows little. RPBE has no dispersion, and can leave a molecule unbound on those structures, which acts as a false barrier to its landing, so its kinetics means little for bulky precursors.", "network": "The steps were listed by rule: the loss of each ligand, the scissions of small fragments, chosen transfers of H and of ligands, and the ways to volatile products. A step outside that list may be faster. A metal complex or silane that any of our cycles doses is taken only in the pose in which it lands, even where a step makes it on the face. Some have a form that is lower by 0.2 to about 2 eV, so such a step can be far too slow. A larger ligand breaks down only by the one or two routes that a rough search with the learned potential PET-MAD found easiest, and takes H in one order. That choice matters: for one Ru precursor, adding other cycles' carbon fragments cut the growth 7 to 600 times, and the precursor's own deposition thousands of times.", "rates": "Harmonic transition-state theory, on the adsorbates' own modes less a saddle's lowest, with those under 50 cm⁻¹ raised to that, and ideal gases with their full entropy. There's no tunnelling, and equivalent paths count once. Diffusion and a molecule's landing in its adsorbed state are assumed to have no barrier. An atom joins or leaves a solid, with no barrier, as a bare adatom. On a flat face a lone one usually lies well above the solid, so the last ligand may leave more easily at a real step or island. A metal atom can also do so with one of the face's O, as at a kink, and in a further run with one halogen. Either can give etching, which may or may not be real. Where DFT's layers of a compound film's own elements, or of Al or Zn, gather into islands, atoms also pass straight between those and the solids, which can speed etching as well as growth, though a step's values are a lone adatom's. Other atoms first have to leave theirs.", "simulation": "Our own mean-field rate equations, with 15 sites a nm² and nothing fitted to measurements, ran from the clean face for up to 100 cycles. Residues can go on building up for thousands, so even a growth that isn't marked as still changing may later fall, or stop. By-products never return, one with a metal, Si or B but no C or H leaves no faster than its vapour pressure in that functional allows (where it isn't also a reactant, and the calculated solids and 100 Pa of O2 can make it up; RPBE's is often many powers of ten above the others', and can give false etching), and the face keeps its structure. In a cycle, residues stay on top and block the face, and a solid that their chemical potentials favour is only noted. The precursor was also run by itself, on the steps that all its cycles on this face share, and once more with its metal's carbides, nitrides, oxides and phosphides free to grow and one atomic layer of the film within reach. Any carbon of its own can also become graphite, with no barrier, in a third such run, and in no other. In those three its own O, and its N except on a nitride, are crowded as its other fragments are. No other solid has a surface of its own, so the model can miss the growth of an oxide that ends a real window. The cycles ended sooner only where they repeated exactly, or were very slow to integrate. Any others are marked as still changing if their deposit varied by over 5% plus 0.005 atoms a nm² in the last 30, unless they swing. A swing's mean can depend on the time steps. Bare foreign adatoms that are under 1e-20 a site name no solid, unless the face also holds islands of them, or bare carbon chains.", "crowding": "A fragment's binding weakens as in DFT's layers of it, or of one with the same two or more atoms other than H, and steeply beyond the densest, which a small cell can make too sharp for a large ligand. Any other, and NH3, is raised by the layer's spreading pressure times its van der Waals footprint, and if it's volatile by at most its binding. Any attraction in DFT's layers is left out, unless single atoms gather into islands. A gas with a calculated vapour pressure counts as volatile above 1e-4 Pa, a sharp switch that can itself start or stop the growth. Only this cycle's own layers lend their curves, so another cycle on this face may crowd the same fragment differently. A molecule that may lie on top of the layer takes almost no room, so one that evaporates slowly can pile up past a layer. A metal complex's saddle is raised as its reactants are, and any other by the mean of its two sides. There are no hydrogen bonds between unlike species, so NH3 and H2O are hindered too much. In 5678 of our rev-vdW-DF2 calculations of a fragment or a saddle in a layer of another, made after this rule was chosen, the mean rise was 0.52 eV, and 0.80 eV by this rule, whose mean error was 0.50 eV (77% of the rises' mean size). 40% of those layers were of O, CO, Cl or F, and 75% on pure metals. A full layer can jam, since a step's products need their whole size in it, which can give a false lack of growth. Growth can be very sensitive to those sizes: making one residue 7% smaller cut one cycle's a hundredfold, and giving fragments that differ only in H their own sizes, in place of one, moved some onsets by over 200 K, in several functionals alike. The model also assumes that H crowds only H, that bare metal atoms crowd only each other, that a co-reactant's own O, N, halogen, Si, B, Al or Zn species crowd only each other (but for O beside a halide or oxide precursor), and that all the rest crowd each other. In DFT's layers those groups do crowd each other. The assumption stands in for a real layer's defects and for reactions on top of it, so the groups' amounts can add up to more than a real face holds. One further run has a single group. Where a layer was calculated in two cells, and its lone fragment binds more strongly in the wider one than in the narrower, that gain is left out, as is any smaller repulsion."}, "checks_against_measurements": ["This model missed our pass mark against published processes (70% of each outcome right, and temperatures within 50 K, better than guessing their median and 75% in order). So did an earlier version, whose cases guided its changes. It ran at its own doses, on flat faces, and is fitted to no case, but wasn't built blind to any. Growth counted, self-limited or not, at any temperature that the paper tried, unless one foreign solid stayed favoured. The figures are rev-vdW-DF2's. Its new cases are too few for a pass. Of 6 processes that grew the metal, it grew it in 3, but all of those are just old cases with one more dose. In 6 that grew an oxide or a nitride, it grew no metal, but nothing else either. For 7 precursors, its temperatures of decomposition were a mean 219 K from the published ones (42% of the absolute temperature; +162 K with its sign), or 120 K (23%; +40 K) if their carbon can become graphite, against 85 K for guessing their median. Many of the published ones are only upper bounds, and one is disputed. On the old cases, which are no test of the changes, it grew the metal in 19 of the 24 that did (RPBE in 4, and rev-vdW-DF2 in 2 if every adsorbate crowds every other), and wrongly in 3 of the 11 that didn't. It was off by 78 K (16%; +58 K) in 18 lowest reported temperatures of growth, against 47 K for guessing, and by 267 K (50%; +255 K) in 8 of decomposition, or 126 K (24%; +37 K) with graphite, against 86 K. Temperatures outside 50 to 650 °C count as those ends, and without graphite 9 of the 15 precursors didn't decompose below 650 °C. Most of the processes that grew the metal burn the ligands of Ru, Rh or Ir, and none confirms the model's growth from a chloride, or of a silicide or an aluminide.", "The model also missed our pass mark on published processes for Co, Cu, Ni, Pt, W and four nitrides, with no silicide or aluminide among them. They were listed beforehand, but the model was then changed after runs on closely related cycles, and a few weren't calculated. In rev-vdW-DF2 it grew the metal in 13 of 15 that did (7 if every adsorbate crowds every other, and 4 in RPBE), though two of those were only a Cu precursor's own decomposition. The count stayed at 13 until more of nitrogen's steps were added, which made it 14, but that came after these results had been seen, so the gain is no test. It grew the metal in just 2 of 12 more that had been set aside as poorer tests. It grew a conducting nitride in 2 of 10 that did, and only from 450 °C. Of 28 that gave an oxide, another nitride or nothing, it wrongly grew the conductor in 11 (4 with that crowding), and nothing in 14. With O₂ or O₃ as the only co-reactant, all 12 processes of Co, Cu, Ni and W really gave oxides, but it gave the metal in 7. It was off by a mean 122 K (23% of the absolute temperature; +89 K with its sign) in 11 lowest reported temperatures of growth, most of all on the nitrides, against 79 K for guessing their median. In 11 temperatures of decomposition, many only bounds and none on Cu or Ni, it was off by 264 K (51%; +264 K), or 135 K (26%; +84 K) with graphite, against 66 K. Those figures count as 650 °C the 2 that didn't grow below that, and the 7 that didn't decompose (1 with graphite).", "Against the tabulated enthalpies of 26 whole reactions of 12 precursors (halides, carbonyls and RuO₄), for each molecule of precursor, the mean absolute error was 1.57 eV (47% of the mean size) in rev-vdW-DF2, 1.59 (47%) in r²SCAN+rVV10, 1.94 (57%) in optB88-vdW and 1.76 (52%) in RPBE. Every one was too far uphill in every method, so the methods' spread doesn't show this error. VASP repeated three of them in all but RPBE, and was a further 0.05 to 0.36 eV uphill (2% to 13% of the error). In rev-vdW-DF2, 93 differences between them of over 0.3 eV (5.1 on average) were 15% off, and 95% had the right sign. So rev-vdW-DF2 missed our pass mark (0.5 eV and 15%). For 3 that burn two precursors' ligands, the mean absolute error was 5.53 eV (8.9% of the mean size) in rev-vdW-DF2, 4.46 (7.1%) in r²SCAN+rVV10, 5.67 (9.1%) in optB88-vdW and 4.88 (7.8%) in RPBE. So rev-vdW-DF2 missed our pass mark (the same).", "Against 15 barriers of small molecules on Ru, Rh, Ir and NiAl, derived from measurements (three are those of functionals that match molecular beams, one of them RPBE), the mean absolute error was 0.41 eV (46% of the mean size) in rev-vdW-DF2, 0.50 (55%) in r²SCAN+rVV10, 0.35 (39%) in optB88-vdW and 0.16 (18%) in RPBE. On average rev-vdW-DF2 put the 7 from the gas 0.56 eV (77%) too low, the 5 splittings on the surface 0.29 eV (31%) too low and the 3 recombinations 0.28 eV (22%) too high. In rev-vdW-DF2, 29 differences between them of over 0.2 eV (0.87 on average) were 58% off, and 86% had the right sign. So rev-vdW-DF2 missed our pass mark (0.2 eV and 25%, with differences under 50% off and 85% right in sign). RPBE met it. Trends between faces are barely tested. No measured case had a halogen, a precursor or a large ligand, or was on Mo or a silicide.", "Against 9 binding energies of H, O and small molecules on Ru, Rh and Ir, derived from measurements, the mean absolute error was 0.33 eV (29% of the mean size) in rev-vdW-DF2, 0.49 (43%) in r²SCAN+rVV10, 0.33 (29%) in optB88-vdW and 0.29 (25%) in RPBE. In rev-vdW-DF2, all of them were too strong. RPBE's error is mostly that of NH₃ and two alkanes, which it binds too weakly or not at all. In rev-vdW-DF2, 7 differences between them of over 0.2 eV (0.61 on average) were 25% off, and 100% had the right sign. So rev-vdW-DF2 missed our pass mark (0.2 eV and 25%, with differences under 50% off and 85% right in sign). Trends between faces are barely tested. No measured case had a halogen, a precursor or a large ligand, or was on Mo or a compound."], "this_network": {"fragments": 40, "steps": {"with a saddle": 61}, "layers": 12}, "how_steps_are_given": "Each functional's list is the reaction energy and the barrier (electronic, in eV), and log10 of the rate constant per second at 200, 300 and 400 °C. All are for the bare face, and count from reactants that lie apart, so crowding changes them. A rate is the constant times each reactant's coverage, and a landing's is for one site at its dose's pressure. The bonds and the prefactor are rev-vdW-DF2's, and the prefactor goes with the electronic barrier at 300 °C. The lists of fastest steps rank only scissions, chosen transfers and desorption, and not additions or most other reverse steps, which may be faster.", "cycle": {"simulation": "rev-vdW-DF2's at 250 °C", "outcome": "growth, with solid Ni3N (which is unstable to its elements at 300 °C, and so stands for an impure film) favoured; the deposit rises steeply with a longer dose of Ni(CH2CHCH2)2, to several layers", "its last cycle's balance for each Ni atom, to two figures, without traces but with side reactions, which an endless supply of gas can make huge": "Ni(CH2CHCH2)2(g) + 37 N2H4(g) → Ni(s) + 0.93 C2H2(g) + 4.1 HCN(g) + 76 H2(g) + 35 N2(g)", "route": "One closed route along that cycle's net flows, for one unit of Ni. Others run beside it, so its net reaction needn't be the balance.", "net": {"reaction": "Ni(CH2CHCH2)2(g) + 3 N2H4(g) → Ni(s) + 6 HCN(g) + 8 H2(g)", "electronic energy, and free energy at 200, 300 and 400 °C with each gas at 1 bar, in eV": {"rev-vdW-DF2": [6.26, -2.24, -3.59, -4.97], "r²SCAN+rVV10": [7.3, -1.21, -2.56, -3.93], "optB88-vdW": [5.67, -2.84, -4.19, -5.56], "RPBE": [5.41, -3.1, -4.45, -5.82]}, "agreement": "The functionals agree on the sign at 300 °C, where they differ by up to 1.89 eV, or 51% of its mean size.", "by_other_methods": {"about": "Enthalpy at 298 K, partly from measurement. The gases and the solid's free atoms are in each method, in Gaussians, with rev-vdW-DF2's vibrations. The atoms condense by their elements' measured enthalpies of sublimation (CRC Handbook, 2000), and a compound forms from its elements in rev-vdW-DF2. It has no spin–orbit coupling, whose lowering of a heavy atom would put deposition further downhill. No rate or simulation uses it. Against the tabulated enthalpies of 12 reductions of gaseous halides and oxides by H₂, the mean absolute error was 0.46 eV (20% of the mean size) in ωB97M-V, 0.55 (23%) in ωB97M(2) and 0.35 (15%) in CCSD(T). So ωB97M-V missed our pass mark (0.5 eV and 15%). On the 26 reactions by which the slabs' methods were checked, the mean absolute error was 0.72 eV (21% of the mean size) in ωB97M-V, 0.85 (25%) in ωB97M(2) and 0.32 (9.4%) in CCSD(T). On the 3 that burn ligands, the mean absolute error was 1.68 eV (2.7% of the mean size) in ωB97M-V, 1.68 (2.7%) in ωB97M(2) and 0.32 (2.1%) in CCSD(T) (on the 1 that gave a value). No scored case had Rh or Ir. The double hybrid ωB97M(2) can break down on Ni and Co complexes: it gives 4.0 eV for Ni(CO)4 → Ni + 4 CO, over twice CCSD(T)'s 1.9. No scored case had Co.", "enthalpy_at_25_°C_eV": {"CCSD(T)": 3.35, "ωB97M-V": 3.47, "ωB97M(2)": 4.6}}}, "doses": [{"dose": "Ni(CH2CHCH2)2", "sum": "Ni(CH2CHCH2)2(g) → Ni(s) + 7/2 H2(g) + 3 CHC*", "steps": [{"step": "Ni(CH2CHCH2)2(g) → Ni(CH2CHCH2)2*", "rev-vdW-DF2": [-2.07, 0.0, 3.8, 3.8, 3.8], "r²SCAN+rVV10": [-2.34, 0.0, 3.8, 3.8, 3.8], "optB88-vdW": [-1.94, 0.0, 3.8, 3.8, 3.8], "RPBE": [-0.03, 0.0, -0.3, -0.4, -0.4]}, {"step": "Ni(CH2CHCH2)2* → Ni(CH2CHCH2)* + CH2CHCH2*", "note": "Its top is the highest of several saddles.", "rev-vdW-DF2": [-0.16, 0.36, 9.3, 10.0, 10.5], "r²SCAN+rVV10": [-0.11, 0.38, 9.1, 9.8, 10.3], "optB88-vdW": [-0.21, 0.27, 10.2, 10.7, 11.1], "RPBE": [-0.51, 0.33, 9.6, 10.3, 10.7], "bonds_at_the_saddle": "Ni–C 3.30 Å", "log10_prefactor": 13.1}, {"step": "Ni(CH2CHCH2)* → Ni* + CH2CHCH2*", "rev-vdW-DF2": [0.11, 0.42, 7.8, 8.5, 9.0], "r²SCAN+rVV10": [-0.05, 0.32, 8.9, 9.4, 9.8], "optB88-vdW": [0.26, 0.46, 7.4, 8.1, 8.7], "RPBE": [0.72, 0.9, 2.7, 4.3, 5.4], "bonds_at_the_saddle": "Ni–C 2.65 Å", "log10_prefactor": 12.2}, {"step": "CH2CHCH2* → CH2CHCH* + H*", "times": "2", "rev-vdW-DF2": [0.0, 0.55, 8.3, 9.1, 9.7], "r²SCAN+rVV10": [0.01, 0.59, 7.9, 8.8, 9.4], "optB88-vdW": [0.04, 0.6, 7.8, 8.7, 9.4], "RPBE": [0.07, 0.62, 7.5, 8.5, 9.2], "bonds_at_the_saddle": "C–H 1.75 Å", "log10_prefactor": 14.0}, {"step": "CH2CHCH* → CHCHCH* + H*", "times": "2", "rev-vdW-DF2": [-0.13, 0.45, 9.5, 10.1, 10.6], "r²SCAN+rVV10": [-0.06, 0.5, 8.9, 9.7, 10.3], "optB88-vdW": [-0.11, 0.49, 9.0, 9.8, 10.3], "RPBE": [-0.05, 0.51, 8.8, 9.6, 10.2], "bonds_at_the_saddle": "C–H 1.70 Å", "log10_prefactor": 14.1}, {"step": "CHCHCH* → C2H2* + CH*", "times": "2", "rev-vdW-DF2": [-0.28, 0.75, 5.2, 6.6, 7.6], "r²SCAN+rVV10": [-0.17, 0.81, 4.7, 6.1, 7.1], "optB88-vdW": [-0.23, 0.83, 4.5, 6.0, 7.0], "RPBE": [-0.25, 0.81, 4.7, 6.1, 7.2], "bonds_at_the_saddle": "C–C 1.98 Å", "log10_prefactor": 13.2}, {"step": "2 CH* → C2H2*", "rev-vdW-DF2": [-0.32, 0.75, 5.0, 6.5, 7.4], "r²SCAN+rVV10": [-0.52, 0.66, 6.0, 7.3, 8.1], "optB88-vdW": [-0.28, 0.78, 4.6, 6.1, 7.2], "RPBE": [-0.31, 0.78, 4.7, 6.2, 7.2], "bonds_at_the_saddle": "C–C 1.90 Å", "log10_prefactor": 13.0}, {"step": "C2H2* → CHC* + H*", "times": "3", "rev-vdW-DF2": [0.31, 1.13, 2.9, 4.8, 6.1], "r²SCAN+rVV10": [0.29, 1.13, 2.9, 4.8, 6.2], "optB88-vdW": [0.34, 1.17, 2.4, 4.4, 5.8], "RPBE": [0.39, 1.24, 1.7, 3.9, 5.3], "bonds_at_the_saddle": "C–H 1.77 Å", "log10_prefactor": 14.7}, {"step": "2 H* → H2*, with no saddle by assumption", "times": "7/2", "note": "Many starts of H2* fell apart as they relaxed on the learned potential PET-MAD, so the simulation lets it split and rejoin with no saddle, beside any path that has one. DFT didn't test that.", "reaction_energy_eV": {"rev-vdW-DF2": 0.82, "r²SCAN+rVV10": 0.85, "optB88-vdW": 0.79, "RPBE": 0.76}}, {"step": "H2* → H2(g)", "times": "7/2", "rev-vdW-DF2": [0.26, 0.26, 11.8, 12.2, 12.4], "r²SCAN+rVV10": [0.35, 0.35, 10.9, 11.4, 11.7], "optB88-vdW": [0.2, 0.2, 12.5, 12.7, 12.9], "RPBE": [0.0, 0.0, 13.0, 13.1, 13.1], "log10_prefactor": 14.4}, {"step": "Ni* → Ni(s)", "reaction_energy_eV": {"rev-vdW-DF2": -1.17, "r²SCAN+rVV10": -1.26, "optB88-vdW": -1.11, "RPBE": -1.05}}]}, {"dose": "N2H4", "sum": "3 N2H4(g) + 3 CHC* → 6 HCN(g) + 9/2 H2(g)", "steps": [{"step": "N2H4(g) → N2H4*", "times": "3", "rev-vdW-DF2": [-1.29, 0.0, 5.2, 5.1, 5.1], "r²SCAN+rVV10": [-1.46, 0.0, 5.2, 5.1, 5.1], "optB88-vdW": [-1.28, 0.0, 5.2, 5.1, 5.1], "RPBE": [-0.39, 0.0, 4.5, 4.0, 3.7]}, {"step": "N2H4* → 2 NH2*", "times": "3", "rev-vdW-DF2": [-1.44, 0.54, 9.0, 9.8, 10.4], "r²SCAN+rVV10": [-1.59, 0.63, 8.0, 9.0, 9.7], "optB88-vdW": [-1.46, 0.48, 9.6, 10.3, 10.9], "RPBE": [-1.36, 0.51, 9.3, 10.1, 10.7], "bonds_at_the_saddle": "N–N 2.11 Å", "log10_prefactor": 14.5}, {"step": "CHC* → CH* + C*", "times": "3", "rev-vdW-DF2": [0.44, 1.3, -0.6, 1.7, 3.4], "r²SCAN+rVV10": [0.66, 1.51, -2.8, -0.1, 1.8], "optB88-vdW": [0.42, 1.31, -0.7, 1.6, 3.3], "RPBE": [0.5, 1.35, -1.1, 1.3, 3.1], "bonds_at_the_saddle": "C–C 1.96 Å", "log10_prefactor": 13.2}, {"step": "NH2* → NH* + H*", "times": "6", "rev-vdW-DF2": [-0.38, 0.74, 7.2, 8.2, 9.0], "r²SCAN+rVV10": [-0.31, 0.8, 6.5, 7.7, 8.5], "optB88-vdW": [-0.32, 0.82, 6.3, 7.5, 8.3], "RPBE": [-0.23, 0.87, 5.7, 7.0, 8.0], "bonds_at_the_saddle": "N–H 1.36 Å", "log10_prefactor": 14.7}, {"step": "CH* → C* + H*", "times": "3", "rev-vdW-DF2": [0.43, 1.3, 0.7, 3.0, 4.5], "r²SCAN+rVV10": [0.42, 1.27, 1.0, 3.2, 4.7], "optB88-vdW": [0.48, 1.36, 0.1, 2.5, 4.1], "RPBE": [0.58, 1.43, -0.7, 1.8, 3.5], "bonds_at_the_saddle": "C–H 1.73 Å", "log10_prefactor": 14.4}, {"step": "NH* → H* + N*", "times": "6", "rev-vdW-DF2": [0.29, 1.37, 0.8, 3.1, 4.7], "r²SCAN+rVV10": [0.36, 1.47, -0.3, 2.2, 3.9], "optB88-vdW": [0.32, 1.43, 0.2, 2.6, 4.3], "RPBE": [0.35, 1.4, 0.5, 2.8, 4.4], "bonds_at_the_saddle": "N–H 1.39 Å", "log10_prefactor": 15.1}, {"step": "C* + N* → CN*", "times": "6", "rev-vdW-DF2": [-0.42, 1.44, -1.7, 1.0, 2.8], "r²SCAN+rVV10": [-0.78, 1.46, -1.9, 0.7, 2.6], "optB88-vdW": [-0.45, 1.45, -1.8, 0.9, 2.7], "RPBE": [-0.55, 1.4, -1.2, 1.3, 3.1], "bonds_at_the_saddle": "C–N 1.88 Å", "log10_prefactor": 13.6}, {"step": "CN* + H* → HCN*", "times": "6", "rev-vdW-DF2": [-0.07, 1.0, 3.3, 5.2, 6.5], "r²SCAN+rVV10": [0.06, 1.1, 2.3, 4.3, 5.7], "optB88-vdW": [-0.07, 1.02, 3.1, 5.0, 6.3], "RPBE": [-0.09, 1.0, 3.3, 5.2, 6.5], "bonds_at_the_saddle": "C–H 1.66 Å", "log10_prefactor": 13.9}, {"step": "HCN* → HCN(g)", "times": "6", "rev-vdW-DF2": [1.7, 1.7, -0.9, 2.2, 4.3], "r²SCAN+rVV10": [1.92, 1.92, -3.2, 0.3, 2.7], "optB88-vdW": [1.55, 1.55, 0.7, 3.5, 5.4], "RPBE": [0.83, 0.83, 8.3, 9.8, 10.8], "log10_prefactor": 17.1}, {"step": "2 H* → H2*, with no saddle by assumption", "times": "9/2", "values": "as above"}, {"step": "H2* → H2(g)", "times": "9/2", "values": "as above"}]}]}, "competing_reactions": {"fastest_steps_of_each_reactant_and_ligand": {"Ni(CH2CHCH2)2*": [{"step": "Ni(CH2CHCH2)2* → Ni(CH2CHCH2)* + CH2CHCH2*", "values": "as above"}, {"step": "Ni(CH2CHCH2)2* → Ni(CH2CHCH2)(CH2CHCH)* + H*", "rev-vdW-DF2": [-0.48, 0.53, 8.9, 9.7, 10.3], "r²SCAN+rVV10": [-0.52, 0.54, 8.9, 9.7, 10.3], "optB88-vdW": [-0.47, 0.57, 8.6, 9.4, 10.0], "RPBE": [-0.61, 0.6, 8.2, 9.2, 9.8], "bonds_at_the_saddle": "C–H 1.74 Å", "log10_prefactor": 14.4}, {"step": "Ni(CH2CHCH2)2* + H* → Ni(CH2CHCH2)* + CH3CHCH2*", "note": "Its top is the highest of several saddles.", "rev-vdW-DF2": [0.09, 1.1, 1.6, 3.6, 5.1], "r²SCAN+rVV10": [0.2, 1.1, 1.6, 3.7, 5.2], "optB88-vdW": [-0.09, 1.1, 1.6, 3.7, 5.2], "RPBE": [-0.59, 1.1, 1.6, 3.7, 5.2], "bonds_at_the_saddle": "Ni–C 2.07 Å, C–H 1.51 Å", "log10_prefactor": 13.4}, {"step": "Ni(CH2CHCH2)2* → Ni(CH2CHCH2)2(g)", "rev-vdW-DF2": [2.07, 2.07, -4.6, -0.7, 2.0], "r²SCAN+rVV10": [2.34, 2.34, -7.5, -3.1, 0.0], "optB88-vdW": [1.94, 1.94, -3.2, 0.5, 3.0], "RPBE": [0.03, 0.03, 13.0, 13.1, 13.1], "log10_prefactor": 17.6}], "N2H4*": [{"step": "N2H4* → 2 NH2*", "values": "as above"}, {"step": "N2H4* → NH2NH* + H*", "rev-vdW-DF2": [-0.51, 0.92, 6.0, 7.3, 8.2], "r²SCAN+rVV10": [-0.64, 1.0, 5.1, 6.6, 7.6], "optB88-vdW": [-0.47, 0.96, 5.5, 6.9, 7.9], "RPBE": [-0.36, 0.99, 5.2, 6.6, 7.7], "bonds_at_the_saddle": "N–H 1.57 Å", "log10_prefactor": 15.4}, {"step": "N2H4* → N2H4(g)", "rev-vdW-DF2": [1.29, 1.29, 4.2, 6.4, 7.9], "r²SCAN+rVV10": [1.46, 1.46, 2.3, 4.8, 6.6], "optB88-vdW": [1.28, 1.28, 4.3, 6.5, 8.0], "RPBE": [0.39, 0.39, 13.0, 13.1, 13.1], "log10_prefactor": 17.7}], "CH2CHCH2*": [{"step": "CH2CHCH2* → CH2CHCH* + H*", "values": "as above"}]}, "the_precursor_alone": {"about": "One dose and purge of the precursor on the clean face at 400 °C, in rev-vdW-DF2's simulation.", "gases_given_off_less_taken_up_per_nm2": {"C2H2(g)": 24, "H2(g)": 24, "Ni(CH2CHCH2)2(g)": -9.5}, "left_on_each_nm2": {"C2*": 4.7, "C*": 0.093}, "one_of_its_routes": "Ni(CH2CHCH2)2(g) → Ni(s) + 3 C2H2(g) + 2 H2(g)", "steps": [{"step": "Ni(CH2CHCH2)2(g) → Ni(CH2CHCH2)2*", "values": "as above"}, {"step": "Ni(CH2CHCH2)2* → Ni(CH2CHCH2)(CH2CHCH)* + H*", "values": "as above"}, {"step": "Ni(CH2CHCH2)(CH2CHCH)* → Ni(CH2CHCH2)* + CH2CHCH*", "rev-vdW-DF2": [0.31, 0.48, 7.5, 8.3, 8.9], "r²SCAN+rVV10": [0.43, 0.43, 8.3, 8.9, 9.4], "optB88-vdW": [0.3, 0.52, 7.1, 7.9, 8.6], "RPBE": [0.16, 0.76, 4.6, 5.9, 6.8], "bonds_at_the_saddle": "Ni–C 3.12 Å", "log10_prefactor": 12.5}, {"step": "Ni(CH2CHCH2)* → Ni* + CH2CHCH2*", "values": "as above"}, {"step": "CH2CHCH2* → CH2CHCH* + H*", "values": "as above"}, {"step": "CH2CHCH* → CHCHCH* + H*", "times": "2", "values": "as above"}, {"step": "CHCHCH* → C2H2* + CH*", "times": "2", "values": "as above"}, {"step": "2 CH* → C2H2*", "values": "as above"}, {"step": "C2H2* → C2H2(g)", "times": "3", "rev-vdW-DF2": [2.83, 2.83, -12.8, -7.6, -4.0], "r²SCAN+rVV10": [2.99, 2.99, -14.6, -9.1, -5.3], "optB88-vdW": [2.65, 2.65, -10.9, -6.1, -2.7], "RPBE": [1.99, 1.99, -3.9, -0.3, 2.2], "log10_prefactor": 17.2}, {"step": "2 H* → H2*, with no saddle by assumption", "times": "2", "values": "as above"}, {"step": "H2* → H2(g)", "times": "2", "values": "as above"}, {"step": "Ni* → Ni(s)", "values": "as above"}]}, "by_thermodynamics": {"about": "Each reactant's most favourable overall reaction by itself or with the film, whatever its rate, among the calculated solids and this network's gases, by rev-vdW-DF2's free energy at 300 °C.", "Ni(CH2CHCH2)2": {"reaction": "Ni(CH2CHCH2)2(g) → Ni(s) + 7/2 C(s) + 5/2 CH4(g)", "electronic energy, and free energy at 200, 300 and 400 °C with each gas at 1 bar, in eV": {"rev-vdW-DF2": [-3.86, -4.63, -4.77, -4.91], "r²SCAN+rVV10": [-4.01, -4.77, -4.92, -5.06], "optB88-vdW": [-3.89, -4.66, -4.8, -4.94], "RPBE": [-3.27, -4.04, -4.18, -4.32]}, "agreement": "The functionals agree on the sign at 300 °C, where they differ by up to 0.74 eV, or 16% of its mean size."}, "N2H4": {"reaction": "N2H4(g) → 2 H2(g) + N2(g)", "electronic energy, and free energy at 200, 300 and 400 °C with each gas at 1 bar, in eV": {"rev-vdW-DF2": [-0.21, -1.88, -2.13, -2.38], "r²SCAN+rVV10": [-0.06, -1.73, -1.98, -2.23], "optB88-vdW": [-0.34, -2.0, -2.25, -2.51], "RPBE": [-0.4, -2.07, -2.32, -2.57]}, "agreement": "The functionals agree on the sign at 300 °C, where they differ by up to 0.34 eV, or 16% of its mean size."}}, "decomposition_in_the_gas": {"method": "Single points in Gaussian bases in our DFT code, on PBE0-D3(BJ) structures, for the single steps that a search with the learned potential OrbMol-v2 found likeliest. Saddles have transition-state theory's rates, and bonds that break without one a ceiling, from rejoining at every collision. The rates are for 10 Pa of the vapour in 100 Pa of N2, and are forward ones alone, so less is lost where the products rejoin. Surfaces, chains and routes of several steps aren't counted, and can be far faster. Against 5 measured rates of silanes' and aluminium alkyls' eliminations at high pressure, the rates were off by a mean factor of 18.1 in ωB97M-V, 19.8 in PBE0-D3(BJ) and 86.0 in r²SCAN-D4. As free-energy barriers, in ωB97M-V, 8 differences between them of over 0.2 eV (0.68 on average) were 29% off, and 100% had the right sign. So ωB97M-V missed our pass mark (tenfold, with differences under 50% off and 85% right in sign). No transition metal's rate was checked, nor the slowing at low pressure. These rates aren't in the simulation.", "Ni(CH2CHCH2)2": {"fastest_at_400_°C": "Ni(CH2CHCH2)2 → Ni + CH2CHCH2CH2CHCH2", "doubts": ["Some of these results are doubtful; see the notes after them."], "log10 of a ceiling on the calculated channels' forward rate per second at 200, 300 and 400 °C": {"ωB97M-V": [-9.1, -4.5, -1.2], "PBE0-D3(BJ)": [-11.0, -6.0, -2.5], "r²SCAN-D4": [-18.6, -11.8, -7.0], "ωB97M(2)": [-25.7, -17.7, -12.1], "CCSD(T)": [-18.4, -12.1, -7.7]}, "notes_on_the_results": {"doubts": ["The fastest channel, Ni(CH2CHCH2)2 → Ni + CH2CHCH2CH2CHCH2, needs a change of spin, so its real rate may be lower by many powers of ten.", "ωB97M-V's energy of Ni(CH2CHCH2)2 → Ni + CH2CHCH2CH2CHCH2 is 84 kJ/mol below CCSD(T)'s 334 (both electronic), so the main value is unsure.", "The energy of Ni(CH2CHCH2)2 → Ni + CH2CHCH2CH2CHCH2 by ωB97M(2) lies 66 kJ/mol outside the other functionals' 250 to 357 (all electronic). Either side may be wrong."]}}, "N2H4": {"fastest_at_400_°C": "N2H4 → 2 NH2", "doubts": ["The total lacks N2H4 → NHNH + H2, which has no rate but may be faster."], "log10 of a ceiling on the calculated channels' forward rate per second at 200, 300 and 400 °C": {"ωB97M-V": [-16.7, -11.6, -8.0], "PBE0-D3(BJ)": [-16.1, -11.1, -7.6], "r²SCAN-D4": [-13.5, -9.0, -5.9], "ωB97M(2)": [-16.8, -11.7, -8.1], "CCSD(T)": [-15.6, -10.7, -7.3]}}}}, "simulated_growth": {"about": "Simulated every 25 °C. Growth is the metal's atoms a nm² in the last cycle, and counts from 0.15. It's unlimited, as in chemical vapour deposition, if it's over 30 or if a dose of the precursor by itself still deposits over a quarter as much after 200 to 1,900 s of it, on the shared steps, which lack any traps or routes that this cycle's add. That deposit may then still be changing, by tenfold or more. What one reactant deposits otherwise is named at about that share, and etching is a net loss of the metal. Such rates assume an endless supply of gas. Self-limited growth needn't be saturated, since the cycle may clear the residues that stop a reactant by itself. A window is where growth is self-limited, the metal's share of the deposit is within 9 at.% of the film's, the precursor doesn't go on depositing with its residues, and no foreign solid is named. One is named only if it's favoured at the end of every dose (in unlimited growth, of the precursor's), among the elements and the incomplete set of compounds, nearly all binary, that were calculated. The face also has to hold over one atom a nm² of each of its foreign elements, even if only in whole ligands, so a solid may be favoured within a window too. Of several, the one that gains most for each of its atoms is named, though another may be more stable. Wherever growth passed those tests as self-limited, up to five cycles were also run with the precursor's dose 100 times as long, and likewise with that of any co-reactant with Al or Zn. The precursor's part of a deposit is its metal, and that co-reactant's is all the rest. Unless that part was then under 4.5 atoms a nm², or under 7.5 times the usual growth, whole runs followed with the dose 10 and 100 times as long, and one that swings gives its mean. A rise from one length to the next is steep if each usual dose's length adds over 0.15 atoms a nm², and over a quarter of the usual growth. Growth doesn't count as self-limited where that part passes 45 atoms a nm² (80 for the precursor on a metal, with a co-reactant of Si or B, or with one of Al or Zn where the precursor alone deposits under 0.15) with or after a steep rise, even if it then levels off. Where the hundredfold dose gave under 45, but over 13.5 and over 22.5 times the usual growth, a dose 1,000 times as long was run too, which counts only if its own rise is steep. All those runs start from the clean face, which a longer dose can poison sooner, so a rise can be missed. The amounts are given up to 400 °C, and not for the further runs. All four functionals put every checked deposition from a halide, a carbonyl or RuO4 too far uphill, by about half of its enthalpy's mean size, so a lack of growth, or etching, may be false even where they agree.", "doubt": "The precursor's carbon has no sink in the model's main runs, so any that stays shuts the face, and limits the growth by assumption. A lack of deposition by the precursor alone, or a window's upper end, is therefore no sign that it's stable. In the other limit, if its carbon can also become graphite with no barrier, which may be too easy, the precursor alone first goes on depositing at 150 °C in rev-vdW-DF2. Only bare C atoms and chains become graphite, so any other fragments can jam the face, and delay that by over 100 K. Near or below the simulated amounts of N*, DFT's layers rebuild the face or react, so their saturation is unsure, and a real face may go on reacting.", "rev-vdW-DF2": {"outcomes": {"50 to 200 °C": "no growth of Ni, with solid C favoured", "225 °C": "unlimited growth, with solid C favoured", "250 °C": "growth, with solid Ni3N (which is unstable to its elements at 300 °C, and so stands for an impure film) favoured; the deposit rises steeply with a longer dose of Ni(CH2CHCH2)2, to several layers", "275 to 400 °C": "unlimited growth, with solid C favoured", "425 to 475 °C": "unlimited growth, with solid C favoured; the precursor by itself deposits more if its residues can form Ni3C (which is unstable to its elements at 300 °C, and so stands for an impure film)", "500 to 650 °C": "unlimited growth, with solid C favoured"}, "°C": [100, 150, 200, 250, 300, 350, 400], "Ni in a cycle": [0, 0.022, 0.13, 2.3, 3.5, 6.0, 9.7], "Ni from the precursor alone, with no sink for its carbon": [0, 0.011, 0.11, 0.49, 1.3, 3.2, 7.0], "Ni from the precursor alone, if its residues can form solids, and its carbon graphite, with no barrier": [0, 0.76, 9.8, 160, 1800, 14000, 76000], "atoms a nm² in a cycle with longer doses of Ni(CH2CHCH2)2": {"250 °C": {"times as long": [1, 10, 100], "Ni": [2.3, 8.2, 67]}}, "C left in broken ligands by its first dose": [10, 11, 9.6, 9.5, 9.5, 9.5, 9.5], "at_200_°C_where_the_cycles_give_no_growth": {"left_on_each_nm2": {"N*": 9.3, "CHC*": 4.1, "C2H2*": 0.37, "C2*": 0.24}, "most_limiting_step": "C2H2* → C2H2(g), in the dose and purge of Ni(CH2CHCH2)2. Its barrier on the bare face is 2.83 eV. Made ten times faster both ways, it raises the growth a few cycles later from 0.13 to 0.48, the most of 26 tried that pile up no residue. Over the last 20 of 200 more cycles the mean growth is 0.48 with that haste, and 0.13 without."}}, "r²SCAN+rVV10": {"outcomes": {"50 to 225 °C": "no growth of Ni, with solid C favoured", "250 to 275 °C": "self-limited growth, with solid C favoured", "300 °C": "self-limited growth", "325 °C": "growth; the deposit rises steeply with a longer dose of Ni(CH2CHCH2)2, to several layers", "350 to 650 °C": "unlimited growth, with solid C favoured"}, "°C": [100, 150, 200, 250, 300, 350, 400], "Ni in a cycle": [0, 0, 0.021, 0.2, 2.3, 3.4, 4.2], "Ni from the precursor alone, with no sink for its carbon": [0, 0, 0.0081, 0.043, 0.26, 1.2, 2.2], "Ni from the precursor alone, if its residues can form solids, and its carbon graphite, with no barrier": [0, 0.62, 8.5, 140, 1700, 13000, 74000], "atoms a nm² in a cycle with longer doses of Ni(CH2CHCH2)2": {"250 °C": {"times as long": [1, 10, 100], "Ni": [0.2, 0.89, 7.6]}, "275 °C": {"times as long": [1, 10, 100, 1000], "Ni": [0.98, 3.0, 24, 230]}, "300 °C": {"times as long": [1, 10, 100], "Ni": [2.3, 7.3, 57]}, "325 °C": {"times as long": [1, 10, 100], "Ni": [3.0, 13, 110]}}, "C left in broken ligands by its first dose": [10, 11, 9.7, 9.5, 9.5, 9.5, 9.5], "at_225_°C_where_the_cycles_give_no_growth": {"left_on_each_nm2": {"N*": 9.0, "CHC*": 3.5, "C2*": 0.78, "C2H2*": 0.45}, "most_limiting_step": "C2H2* → C2H2(g), in the dose and purge of Ni(CH2CHCH2)2. Its barrier on the bare face is 2.99 eV. Made ten times faster both ways, it raises the growth a few cycles later from 0.048 to 0.18, the most of 27 tried that pile up no residue. Over the last 20 of 200 more cycles the mean growth is 0.18 with that haste, and 0.048 without."}}, "optB88-vdW": {"outcomes": {"50 to 175 °C": "no growth of Ni, with solid C favoured", "200 to 650 °C": "unlimited growth, with solid C favoured"}, "°C": [100, 150, 200, 250, 300, 350, 400], "Ni in a cycle": [0, 0.066, 0.42, 4.4, 19, 51, 78], "Ni from the precursor alone, with no sink for its carbon": [0, 0.051, 0.25, 2.0, 14, 46, 75], "Ni from the precursor alone, if its residues can form solids, and its carbon graphite, with no barrier": [0.0069, 0.29, 5.3, 67, 790, 6300, 36000], "C left in broken ligands by its first dose": [13, 11, 9.5, 9.5, 9.5, 9.5, 9.5], "at_175_°C_where_the_cycles_give_no_growth": {"left_on_each_nm2": {"N*": 9.4, "CHC*": 4.0, "C2H2*": 0.58, "C2*": 0.12}, "most_limiting_step": "C2H2* → C2H2(g), in the dose and purge of Ni(CH2CHCH2)2. Its barrier on the bare face is 2.65 eV. Made ten times faster both ways, it raises the growth a few cycles later from 0.12 to 0.42, the most of 25 tried that pile up no residue. Over the last 20 of 200 more cycles the mean growth is 0.42 with that haste, and 0.12 without."}}, "RPBE": {"outcomes": {"50 to 100 °C": "no growth of Ni", "125 to 175 °C": "no growth of Ni, with solid C favoured", "200 to 575 °C": "no growth of Ni", "600 to 625 °C": "unlimited growth", "650 °C": "unlimited growth, with solid C favoured"}, "°C": [100, 150, 200, 250, 300, 350, 400], "Ni in a cycle": [0, 0, 0, 0.011, 0.019, 0.03, 0.046], "Ni from the precursor alone, with no sink for its carbon": [0, 0, 0, 0, 0.0069, 0.012, 0.02], "Ni from the precursor alone, if its residues can form solids, and its carbon graphite, with no barrier": [0, 0, 0.0061, 0.011, 0.019, 0.031, 0.047], "C left in broken ligands by its first dose": [0.0079, 0.019, 0.036, 0.067, 0.11, 0.18, 0.27], "at_400_°C_where_the_cycles_give_no_growth": {"left_on_each_nm2": {"N*": 1.8}, "most_limiting_step": "Ni(CH2CHCH2)2* → Ni(CH2CHCH2)* + CH2CHCH2*, in the dose and purge of Ni(CH2CHCH2)2. Its barrier on the bare face is 0.33 eV. Made ten times faster both ways, it raises the growth a few cycles later from 0.046 to 0.37, the most of 33 tried that pile up no residue. Over the last 20 of 200 more cycles the mean growth is 0.37 with that haste, and 0.046 without."}}, "rev-vdW-DF2, if every adsorbate crowds every other": {"50 to 125 °C": "no growth of Ni, with solid C favoured", "150 to 175 °C": "no growth of Ni, with solid Ni3N (which is unstable to its elements at 300 °C, and so stands for an impure film) favoured", "200 to 650 °C": "unlimited growth, with solid C favoured"}}, "one_simulated_cycle": {"about": "Cycle 4 of rev-vdW-DF2's simulation at 250 °C, on each nm². Only the largest amounts are given.", "doses": [{"dose": "Ni(CH2CHCH2)2", "gases_given_off_less_taken_up": {"H2(g)": 6.2, "HCN(g)": 3.1, "Ni(CH2CHCH2)2(g)": -2.3, "C2H2(g)": 2.1, "N2(g)": 0.35}, "left_after_its_purge": {"N*": 7.7, "CHC*": 3.1, "C2*": 1.4, "CN*": 0.13, "C2H2*": 0.053}}, {"dose": "N2H4", "gases_given_off_less_taken_up": {"H2(g)": 170, "N2H4(g)": -85, "N2(g)": 80, "HCN(g)": 6.4, "NHNH(g)": 0.086}, "left_after_its_purge": {"N*": 8.8, "CN*": 2.9}}]}, "simulated_window_up_to_400_°C": {"rev-vdW-DF2": "none", "r²SCAN+rVV10": "300 °C", "optB88-vdW": "none", "RPBE": "none", "agreement": "The functionals disagree on whether there is one.", "rev-vdW-DF2, if every adsorbate crowds every other": "none", "what the precursor's own deposition leaves of each window if its carbon can also become graphite with no barrier": {"r²SCAN+rVV10": "none"}, "self-limited growth, without the window's other conditions": {"rev-vdW-DF2": "none", "r²SCAN+rVV10": "250 to 300 °C", "optB88-vdW": "none", "RPBE": "none"}}}